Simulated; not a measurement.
{"formula": "Y3Au2Ga4", "space_group": "C2/m", "property": "relaxed structure and formation energy", "method": {"name": "r²SCAN", "program": "our DFT code", "known_error": "On alloys and other crystals with few anions or none in our tests, it missed measured formation enthalpies by 0.05 eV per atom and volumes by 1.5% on average. Its competing phases and elements may have used any of our builds. Put on one zero, their energies agreed within 0.13 meV per atom in nine of ten, but about one magnetic run in fifty ended in another state."}, "notes": ["A learned potential took the relaxation's first steps, and DFT finished it. No distortion of lower symmetry was looked for, except any that an order of spins or orbitals brings, so the crystal may be unstable against one.", "The values with spin–orbit coupling rest on a further run, with no atom moved. All the others leave it out. In our tests on six compounds, our DFT code and VASP differed by 0.01 eV per atom on average in the coupling's effect on the formation energy.", "The hull is built from a list of measured and predicted phases of these elements, in the same method. Most of those were relaxed by a learned potential and then loosely by DFT, which in a few left the potential's cell as it was.", "In our tests the cohesive energies of 22 transition metals missed by 0.4 eV per atom on average, and a compound carries its elements' errors in proportion.", "The states at the Fermi level are averaged over about 0.1 eV.", "A label such as Y1 counts that element's sites, in the structure's order.", "The formation energy is relative to hcp Y (ferromagnetic in r²SCAN, unlike the real metal; the moments lower that metal by about 40 meV per Y atom), fcc Au and α-Ga.", "Our list of phases has no other structure of this formula, so none was compared."], "structure": {"cell": {"a": 10.651, "b": 4.46, "c": 8.423, "beta": 111.62}, "sites": [["Y", "2a", 0, 0, 0], ["Y", "4i", 0.3268, 0, 0.3446], ["Au", "4i", 0.3975, 0, 0.7282], ["Ga", "4i", 0.0267, 0, 0.3644], ["Ga", "4i", 0.2587, 0, 0.9243]], "relaxed_in": "r²SCAN", "before_relaxation": {"source": "a calculated one from the Alexandria database", "space_group": "C2/m", "cell": {"a": 10.68, "b": 4.519, "c": 8.495, "beta": 112.44}, "sites": [["Y", "2a", 0, 0, 0], ["Y", "4i", 0.3269, 0, 0.3436], ["Au", "4i", 0.3977, 0, 0.7284], ["Ga", "4i", 0.0272, 0, 0.3647], ["Ga", "4i", 0.2591, 0, 0.9248]]}}, "values": {"formation_energy_eV_per_atom": -0.848, "energy_above_hull_meV_per_atom": 24, "cohesive_energy_eV_per_atom": 4.24, "band_gap_eV": 0.0, "states_at_fermi_level_per_eV_per_atom": 0.32, "unenhanced_sommerfeld_coefficient_mJ_per_K2_per_mol_of_atoms": 0.75, "density_g_per_cm3": 8.39, "volume_Å3_per_atom": 20.66, "magnetic_order": "none", "formation_energy_with_spin_orbit_eV_per_atom": -0.866, "band_gap_with_spin_orbit_eV": 0.0, "states_at_fermi_level_with_spin_orbit_per_eV_per_atom": 0.32, "dimensions_of_bonding": 3, "is_polar": false, "nearest_neighbours_Å": {"Ga–Ga": 2.55, "Au–Ga": 2.59, "Y–Ga": 2.98, "Y–Au": 3.03}, "neighbours": {"Y1": "8 Ga (2 at 2.98, 2 at 3.05 and 4 at 3.28 Å), 4 Au at 3.09 Å and 2 Y at 3.62 Å", "Y2": "4 Au (1 at 3.03, 2 at 3.16 and 1 at 3.21 Å), 8 Ga at 3.04 to 3.34 Å and 2 Y at 3.62 and 3.65 Å", "Au": "3 Ga at 2.59 Å and 6 Y at 3.03 to 3.21 Å", "Ga1": "2 Ga at 2.55 and 3.12 Å, 2 Au at 2.59 Å and 6 Y (1 at 2.98, 2 at 3.04 and 3 at 3.26 Å)", "Ga2": "1 Au at 2.59 Å, 3 Ga (2 at 2.61 and 1 at 3.12 Å) and 6 Y at 3.05 to 3.34 Å"}, "lowest_mixture_of_other_formulas": [{"formula": "YAuGa", "space_group": "Imm2", "share_of_atoms": 0.667, "formation_energy_eV_per_atom": -0.921, "structure_is_by_analogy": true}, {"formula": "YGa2", "space_group": "P6/mmm", "share_of_atoms": 0.333, "formation_energy_eV_per_atom": -0.773, "structure_is_from": "the Materials Project"}], "energy_above_that_mixture_meV_per_atom": 24}, "notes_on_the_results": {"notes": ["The relaxed crystal is itself among the listed phases, one from Alexandria.", "No lower state came from starting with parallel or opposed spins."]}, "run_times": {"relaxation_and_ground_state": ["The learned potential PET-MAD, first guess at the structure, which DFT may not use (9 atoms): 17 s on 4 vCPUs (AMD EPYC).", "Our DFT code, r²SCAN single point, 3 runs (9 atoms): from 14 s (192 k-points, light settings) to 15 s (240 k-points, light settings) on 4 vCPUs (AMD EPYC), summing to 44 s.", "Our DFT code, r²SCAN single point, 9 runs: from 8 s (9 atoms, 192 k-points, spin-polarised, light settings) to 28 s (18 atoms, 96 k-points, spin-polarised, light settings) on 16 vCPUs (AMD EPYC), summing to 2.2 min.", "Our DFT code, r²SCAN relaxation (9 atoms, 240 k-points, 6 steps): 15 s on 16 vCPUs (AMD EPYC).", "Our DFT code, r²SCAN single point with band energies (9 atoms, 240 k-points, bands at 368 k-points): 14 s on 16 vCPUs (AMD EPYC).", "Our DFT code, r²SCAN single point with density of states (9 atoms, 98 k-points, 784-point k-mesh for the density of states): 14 s on 16 vCPUs (AMD EPYC).", "Our DFT code, r²SCAN+SOC single point with density of states (9 atoms, 98 k-points, 784-point k-mesh for the density of states): 30 s on 16 vCPUs (AMD EPYC).", "Together these used 58 vCPU-minutes."]}}